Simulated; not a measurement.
{"formula": "GaAl3Sb4", "space_group": "P-43m", "property": "point defect", "of": {"defect": "Sb on Ga's site"}, "method": {"name": "r²SCAN+rVV10 supercell at one k-point, searched from several starting structures in PBEsol, corrected for its size, and set against HSE06's band edges", "program": "VASP 6.6.1, with our DFT code for the band edges and the permittivity, and pydefect 0.10.1 for the correction", "known_error": "This sort of defect wasn't checked systematically, but donors' levels deeper than 0.1 eV were 0.4 eV from measured ones on average, and anion vacancies' 0.6 eV; formation energies were 0.5 eV off for Schottky and Frenkel pairs, nearly all in halides, and a like calculation of neutral oxygen vacancies was 0.8 eV off."}, "notes": ["Charges from +2 to 0 were calculated, in a supercell of 48 atoms whose images lie 10.6 Å apart. There, at one mean-value k-point, away from Γ, VASP relaxed seven defect structures with PBEsol, and then, with r²SCAN+rVV10, the best at each charge that the defect held. A relaxation stops, often at its first step in the second functional, once it is predicted to gain under 4 meV more in the first or 8 meV in the second, and that gain is counted. One that runs out of steps may have up to 50 meV left. The size correction (after Kumagai and Oba) uses a static permittivity of 12.5.", "Only the nearest neighbours are listed, so longer bonds may be left out.", "The remaining notes are on the crystal's structure and ground state.", "Without spin–orbit coupling, a narrow gap in r²SCAN+rVV10 of a compound of Sb, Te, Hg or Tl can be too wide as well as too narrow.", "With spin–orbit coupling a gap in r²SCAN+rVV10 is usually too narrow, so it needn't be nearer the real one than the gap without."], "caution": "Some of these results are doubtful; see the notes after them.", "values": {"host_band_gap_eV": 1.12, "stable_charges": [2, 1, 0], "further_charges_may_be_stable": true, "transition_levels": [{"charges": "+2/+1", "above_valence_band_eV": 0.38, "below_conduction_band_eV": 0.74}, {"charges": "+1/0", "above_valence_band_eV": 0.77, "below_conduction_band_eV": 0.36}], "formation_energy_with_fermi_level_at_valence_band_top_eV": {"+2": 0.43, "+1": 0.81, "0": 1.58}, "formation_energy_with_fermi_level_in_mid_gap_eV": 1.37, "growth_for_these_energies": {"favours_the_defect": "most", "chemical_potentials_from_elements_at_0_K_eV": {"Sb": 0.0, "Ga": -0.41}, "in_equilibrium_with": ["elemental Sb", "solid AlSb from the Materials Project"]}, "opposite_growth": {"chemical_potentials_from_elements_at_0_K_eV": {"Sb": -0.41, "Ga": 0.0}, "in_equilibrium_with": ["elemental Ga", "solid AlSb from the Materials Project"], "adds_to_formation_energy_eV": 0.83}, "unpaired_electrons": {"+2": 0, "+1": 1, "0": 0}, "capture_of_a_carrier": {"charge_before": 2, "captures": "electron", "zero_phonon_line_eV": 0.74, "relaxation_energy_eV": 0.09, "mean_phonon_energy_meV": null, "huang_rhys_factor": null, "classical_barrier_to_nonradiative_capture_eV": null, "emission_peak_if_radiative_eV": 0.65, "emission_width_at_300_K_eV": 0.16}}, "structure": {"cell": {"a": 6.146}, "sites": [["Ga", "1a", 0, 0, 0], ["Al", "3c", 0, 0.5, 0.5], ["Sb", "4e", 0.2494, 0.2494, 0.2494]], "relaxed_in": "r²SCAN+rVV10", "starting_structure": "an ordered model of a disordered alloy, made by putting other elements into a structure from the Materials Project or the Crystallography Open Database and relaxing it with the learned potential PET-OMat"}, "ground_state": {"method": "r²SCAN+rVV10", "program": "our DFT code", "energy_above_hull_meV_per_atom": 2, "magnetic_order": "none"}, "notes_on_the_results": {"notes": ["Aligned by the mean electrostatic potential, HSE06's valence-band top lies 0.19 eV below r²SCAN+rVV10's, and its conduction-band bottom 0.18 eV above r²SCAN+rVV10's, whose gap is 0.75 eV with the supercell's settings. These values leave out spin–orbit coupling, which narrows the ground state's gap by 0.21 eV. Unless it is said below, a deep level stays put while those edges move, so its depth changes by that edge's shift.", "At a charge of +2, it has 4 Sb at 2.84 Å, where Ga had 4 Sb at 2.65 Å. At a charge of +1, with one unpaired electron and 72% of the atoms' spin on five Sb, it has 4 Sb at 2.89 Å, where Ga had 4 Sb at 2.65 Å. At a charge of 0, it has 4 Sb at 2.94 Å, where Ga had 4 Sb at 2.65 Å.", "These energies put the crystal 2 meV per atom above its competing phases of other formulas, which is within the functional's error, so it is taken as level with them, which narrows the chemical potentials' range or fixes them.", "At a charge of +2 the defect can capture an electron from the conduction-band bottom, which frees 0.74 eV. The atoms then move, by 1.5 amu^½ Å in mass-weighted distance, and give 0.09 eV to phonons, so the emission peaks at 0.65 eV. They relax too little within the cell for the phonons' energy to be told from noise, but by a classical estimate the band is 0.16 eV wide at half its height at 300 K. As it came, that energy is 25 meV, for a Huang–Rhys factor of 3.5, which is only for information. The two states' parabolas cross 1.2 eV up, which is the classical barrier to capture without light. Any error in HSE06's gap passes into these energies. With so little relaxation the barrier can't be told from noise either. In our tests in GaN, this method's emission peaks were 0.15 to 0.9 eV too low.", "No run was made at a negative charge, since the search stops where PBEsol shows no level of the defect's own for more electrons, so such a state isn't ruled out."]}, "run_times": {"this_property": ["Our DFT code, r²SCAN single point, 2 runs (8 atoms): 5 s (54 k-points) and 8 s (256 k-points) on 4 vCPUs (AMD EPYC).", "Our DFT code, r²SCAN single point with band energies, 3 runs (8 atoms, 5×5×5 k-mesh): from 6 s (bands at 4 k-points) to 11 s (bands at 36 k-points) on 4 vCPUs (AMD EPYC), summing to 23 s.", "Our DFT code, HSE06 single point (8 atoms, 54 k-points): 17 s on 16 vCPUs (AMD EPYC).", "Our DFT code, r²SCAN DFPT Γ-point phonons, permittivity and Born charges with their ground state (8 atoms, 5×5×5 k-mesh, 7×7×7 k-mesh for the density and further k-points of its own for the field's response): 27 s on 16 vCPUs (AMD EPYC).", "pydefect, finite-size charge corrections, 7 runs: 2 to 3 s each on 4 vCPUs (AMD EPYC), summing to 19 s.", "Its runs, timed or not, include those on the perfect crystal, and any on an element, but not those behind its hull of competing phases."]}}